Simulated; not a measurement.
{"formula": "LiCePa2Se4", "space_group": "P2/m", "property": "magnetic ground state among collinear orders", "method": {"name": "r²SCAN", "program": "dft", "known_error": "On compounds of Ce, Yb and the actinides in our tests, it told rightly whether a magnet has a net moment or is an antiferromagnet in 29 of 41, and gave moments to 30 of 43 that have no magnetic order. Its competing phases and elements may have used any of our builds. Put on one zero, their energies agreed within 0.13 meV per atom in nine of ten, but about one magnetic run in fifty ended in another state."}, "notes": ["The moments are spins alone, and a site's is that within a sphere whose radius is about 0.4 of its atom's shortest bond.", "A label such as Pa1 counts that element's sites, in the structure's order.", "The values with spin–orbit coupling rest on a further run, with no atom moved and the spins started along c. All the others leave it out. A small change in Ce's spin doesn't show that the coupling matters little.", "The polarisation is averaged over about 0.1 eV.", "Few compounds of Pa have been made, so a missing competing phase is likelier than usual.", "r²SCAN leaves the 4f electron of trivalent Ce at the Fermi level, which can make an insulator a metal. A partly filled 4f shell has several states in r²SCAN, and a calculation can end in one that is up to 0.1 eV per atom above the lowest.", "A partly filled 5f shell has several states in r²SCAN, and a calculation can end in one that is up to 0.1 eV per atom above the lowest, with another gap and another ranking of the magnetic orders. In our tests, r²SCAN's volumes for metals with moments on uranium, plutonium or americium ran from 6% too small to 15% too large.", "DFT can miss strong correlation in the 5f bands of protactinium, so the real states at the Fermi level may be quite different.", "r²SCAN can give a metal moments that are too large, or that the real one lacks, and can choose the wrong order.", "The moment on Ce is the spin alone, without the orbital moment, which opposes the spin and is usually larger."], "caution": "Some of these results are doubtful; see the notes after them.", "structure": {"cell": {"a": 6.867, "b": 3.993, "c": 7.59, "beta": 107.75}, "sites": [["Li", "1a", 0, 0, 0], ["Ce", "1e", 0.5, 0.5, 0], ["Pa", "1f", 0, 0.5, 0.5], ["Pa", "1g", 0.5, 0, 0.5], ["Se", "2m", 0.2393, 0, 0.7548], ["Se", "2n", 0.2368, 0.5, 0.2399]], "relaxed_in": "r²SCAN", "starting_structure": "a calculated one from the Alexandria database"}, "values": {"magnetic_order": "ferrimagnetic", "kind_of_order_is_decided_in_this_method": true, "net_moment_μB_per_formula_unit": 2.77, "magnetisation_T": 0.16, "site_moments_μB": {"Ce": -1.01, "Pa1": 1.25, "Pa2": 1.41}, "spin_polarisation_at_fermi_level_percent": 7, "with_spin_orbit": {"sizes_of_spin_moments_μB": {"Ce": 0.96, "Pa": {"from": 1.04, "to": 1.24}}, "net_spin_moment_μB_per_formula_unit": 2.34}, "without_it_on_the_same_k_points": {"sizes_of_spin_moments_μB": {"Ce": 1.0, "Pa": {"from": 1.29, "to": 1.43}}, "net_spin_moment_μB_per_formula_unit": 2.91}, "list_of_orders": [{"order": "the ground state's order (spins opposed in none of the Pa1–Pa2 pairs at 3.97 Å, all of the Ce–Pa1 pairs at 4.27 Å and all of the Ce–Pa2 pairs at 4.29 Å)", "energy_meV_per_magnetic_atom": 0}, {"order": "spins opposed in none of the Pa1–Pa2 pairs at 3.97 Å, half of the Ce–Pa1 pairs at 4.27 Å and half of the Ce–Pa2 pairs at 4.29 Å", "energy_meV_per_magnetic_atom": 5.1}, {"order": "spins opposed in half of the Pa1–Pa2 pairs at 3.97 Å, none of the Ce–Pa1 pairs at 4.27 Å and half of the Ce–Pa2 pairs at 4.29 Å", "energy_meV_per_magnetic_atom": 32}]}, "ground_state": {"method": "r²SCAN", "program": "dft", "energy_above_hull_meV_per_atom": 28}, "notes_on_the_results": {"notes": ["By their coarse meshes of k-points, the list's energies can be several meV off.", "The moments on protactinium are the spins alone, without the orbital moment, which opposes the spin and is usually as large or larger. The real moments on protactinium, and their order, may be quite different, and in many such metals they vanish.", "Spins are parallel out to 3.99 Å, and opposed in all of the Ce–Pa1 pairs at 4.27 Å and in all of the Ce–Pa2 pairs at 4.29 Å.", "This is the lowest state found from 17 collinear starts. The list's distances and energies, per Ce or Pa atom, are from rougher runs with fewer k-points, on the structure relaxed from parallel spins. Some spins of a parallel start turned over by themselves, so there is no relaxed parallel state to compare with. One of the rougher runs did end with its spins parallel (1.3 μB on only half of the Pa), at +48 on the list's scale. The list leaves out further states, from +34 up.", "Spin–orbit coupling takes the ground state's density of states at the Fermi level from 0.53 to 0.76 per eV per atom. So large a change may come from a sharp peak, and is then unreliable."]}}